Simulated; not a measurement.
{"formula": "Hf4ZrGa", "space_group": "C2/m", "property": "orbital make-up of the electronic states", "method": {"name": "r²SCAN, with Löwdin's projections of the states", "program": "our DFT code", "known_error": "In our tests on 61 crystals, our DFT code and VASP agreed within 0.05 eV on a centre and 1 point on a share nine times in ten, but another choice of orbitals often changes a share by 10 to 60% of itself, and typically moves a centre by 0.1 eV, or by 0.3 for an early metal's d and 0.7 for a metal's p."}, "notes": ["Our DFT code projects the states on free atoms' orbitals, made orthogonal by Löwdin's method, and our own script averages over energy, so counts and shares are approximate.", "A shell's centre is the mean energy of the middle 80% of its filled states, over all its element's atoms, and its marks are the means around their 10% and 90% points. Its count includes its share of the bonds, so a formally empty shell has one too.", "Energies are from the Fermi level, and states are counted down to −17 eV. A shell may have gaps between its marks, so its centre is a mean and needn't be a level. Weight in a distant band can pull a mark far out, and the centre too.", "Densities of states are of both spins, and are converged to about 5%, except beside narrow peaks and in dips. Those at the Fermi level are averaged over about 0.1 eV, so beside a steep edge they take in its tail.", "The rest of the states lies in shells that aren't named, such as most elements' outer s, or in no orbital, as between the atoms. Most metals' empty p shells aren't projected on, so their neighbours' counts and shares take in part of that weight.", "These states are calculated without spin–orbit coupling, which would split Hf 5d."], "structure": {"cell": {"a": 10.08, "b": 4.196, "c": 6.349, "beta": 110.64}, "sites": [["Hf", "4i", 0.3282, 0, 0.6631], ["Hf", "4i", 0.3421, 0, 0.1799], ["Zr", "2a", 0, 0, 0], ["Ga", "2c", 0, 0, 0.5]], "relaxed_in": "r²SCAN", "starting_structure": "a calculated one from the Alexandria database"}, "values": {"filled_shells": {"Hf 5d": {"electrons_per_atom": 3.0, "centre_eV": -1.57, "lower_mark_eV": -3.8, "upper_mark_eV": -0.3}, "Zr 4d": {"electrons_per_atom": 3.2, "centre_eV": -1.48, "lower_mark_eV": -3.4, "upper_mark_eV": -0.3}, "Ga 4s": {"electrons_per_atom": 1.1, "centre_eV": -6.83, "lower_mark_eV": -7.9, "upper_mark_eV": -3.9}, "Ga 4p": {"electrons_per_atom": 2.5, "centre_eV": -2.52, "lower_mark_eV": -4.7, "upper_mark_eV": -0.7}}, "states_at_the_fermi_level_per_eV_per_atom": 0.85, "mean_states_per_eV_per_atom_in_ranges_from_the_fermi_level": {"−1.5 to 0 eV": 1.06, "−0.3 to 0 eV": 0.86, "0 to 0.3 eV": 0.88, "0 to 1.5 eV": 0.93}, "shares_at_the_fermi_level_percent": {"Hf 5d": 65, "Zr 4d": 20, "Ga 4p": 4, "Ga 4s": 1, "the rest": 10}, "states_at_the_fermi_level_per_eV_per_atom_of_its_element": {"Hf 5d": 0.83, "Zr 4d": 1.01, "Ga 4s": 0.04, "Ga 4p": 0.19}}, "ground_state": {"method": "r²SCAN", "program": "our DFT code", "energy_above_hull_meV_per_atom": 105, "magnetic_order": "none"}, "notes_on_the_results": {"notes": ["Within 1.5 eV of the Fermi level the density of states, per eV and atom and averaged over about 0.1 eV, is highest (1.27) at +1.15 eV. It stays above half of that from −2.63 to +1.48 eV, which reaches beyond those 1.5 eV. Within 1.5 eV of the Fermi level it is lowest (0.59) at the upper end of that range."]}, "run_times": {"this_property": ["Our DFT code, r²SCAN single point with density of states (6 atoms, 486 k-points, 3,179-point k-mesh for the density of states): 97 s on 16 vCPUs (Intel Xeon)."]}}